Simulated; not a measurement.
{"formula": "YPTe", "space_group": "Pnma", "property": "band gap", "method": {"name": "HSE06, without phonons or spin–orbit coupling, but for the values that name the coupling", "program": "dft", "known_error": "In our tests on 27 semiconductors to which it gave under 1 eV, HSE06 missed the measured gap by 0.2 eV on average."}, "notes": ["The change that spin–orbit coupling makes to the gap is from HSE06 made self-consistent with it.", "Coordinates of k are in the reciprocal axes of the conventional cell."], "caution": "Some of these results are doubtful; see the notes after them.", "values": {"band_gap_eV": 0.16, "gap_type": "direct", "valence_top_at": "zone-boundary point k = (0.5, 0, 0.5)", "conduction_bottom_at": "zone-boundary point k = (0.5, 0, 0.5)", "least_direct_gap_eV": 0.16, "band_gap_with_spin_orbit_eV": 0.12, "least_direct_gap_with_spin_orbit_eV": 0.12}, "structure": {"cell": {"a": 7.472, "b": 3.945, "c": 9.866}, "sites": [["Y", "4c", 0.2349, 0.25, 0.1572], ["P", "4c", 0.0841, 0.25, 0.4637], ["Te", "4c", 0.0862, 0.25, 0.8529]], "relaxed_in": "r²SCAN", "starting_structure": "a calculated one from the Alexandria database"}, "ground_state": {"method": "r²SCAN", "program": "dft", "energy_above_hull_meV_per_atom": 65, "band_gap_eV": 0.0, "band_gap_with_spin_orbit_eV": 0.0, "magnetic_order": "none"}, "notes_on_the_results": {"notes": ["In so narrow a gap the coupling may have inverted the bands, which this calculation doesn't check.", "The remaining notes are on the crystal's structure and ground state.", "The ground state's bands, in r²SCAN, touch or overlap only slightly, and that functional can close a real gap."]}, "run_times": {"this_property": ["HSE06 single point with band energies, 11 runs (12 atoms): from 13 s (20 k-points, bands at 5 k-points) to 35 s (72 k-points, bands at 10 k-points) on 16 vCPUs (AMD EPYC), summing to 4.0 min.", "HSE06+SOC single point with band energies, 4 runs (12 atoms, 32 k-points): from 1.7 min (bands at 2 k-points) to 2.0 min (bands at 4 k-points) on 32 vCPUs (AMD EPYC), summing to 7.4 min.", "Together these used 5.0 vCPU-hours."]}}